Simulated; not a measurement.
{"formula": "Zr6Ge2Si", "space_group": "P-62m", "property": "electric field gradients and quadrupole couplings", "method": {"name": "r²SCAN", "program": "dft", "known_error": "In our tests on 74 crystals, 83 quadrupole couplings of various elements lay typically 10% from the measured ones, and within 25% four times in five, though small ones can be far off."}, "notes": ["The gradients are for atoms at rest. Vzz is the tensor's principal value of largest size. A coupling is the size of eQVzz/h, for the isotope's tabulated quadrupole moment Q (Stone, IAEA, INDC(NDS)-0833, 2021). A site's number counts its element's sites in the structure's order."], "caution": "Some of these results are doubtful; see the notes after them.", "structure": {"cell": {"a": 7.413, "c": 3.813}, "sites": [["Zr", "3f", 0.2529, 0, 0], ["Zr", "3g", 0.5973, 0, 0.5], ["Ge", "2c", "1/3", "2/3", 0], ["Si", "1b", 0, 0, 0.5]], "relaxed_in": "r²SCAN", "starting_structure": "a calculated one from the Open Quantum Materials Database"}, "values": {"sites": {"Zr1": {"Vzz_1e21_V_per_m2": -2.72, "asymmetry": 0.22, "isotope": "91Zr", "quadrupole_coupling_size_MHz": 11.6, "highest_NQR_line_MHz": 3.44}, "Zr2": {"Vzz_1e21_V_per_m2": -3.17, "asymmetry": 0.95, "isotope": "91Zr", "quadrupole_coupling_size_MHz": 13.5, "highest_NQR_line_MHz": 3.59}, "Ge": {"Vzz_1e21_V_per_m2": 6.77, "asymmetry": 0.0, "Vzz_axis": "along c", "isotope": "73Ge", "quadrupole_coupling_size_MHz": 32.1, "highest_NQR_line_MHz": 5.35}, "Si": {"Vzz_1e21_V_per_m2": -1.97, "asymmetry": 0.0}}}, "ground_state": {"method": "r²SCAN", "program": "dft", "energy_above_hull_meV_per_atom": 20, "magnetic_order": "none"}, "notes_on_the_results": {"notes": ["By Löwdin's projections, Ge's p orbital along the axis of Vzz holds 1.02 electrons, and the two across it 1.13 each on average. These counts move charge from anions to cations, so they compare only between sites with like neighbours, and to about 0.03 electron. In our tests an imbalance of under 0.2 electron followed the gradient poorly.", "At Zr1, Zr2 and Si, a coarser mesh of k-points may change the gradient by up to a quarter, or by 0.04 × 10²¹ V/m² where it is small.", "Where the asymmetry is near 1, Vzz's sign and axis say little."]}, "run_times": {"this_property": ["r²SCAN single point with electric field gradients (9 atoms, 2,541 k-points): 15 s on 16 vCPUs (AMD EPYC).", "r²SCAN single point with electric field gradients (9 atoms, 1,377 k-points): 37 s on 4 vCPUs (AMD EPYC).", "r²SCAN single point (9 atoms, 637 k-points): 27 s on 4 vCPUs (AMD EPYC).", "Together these used 8.3 vCPU-minutes."]}}